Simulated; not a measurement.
{"formula": "LiBi2PaO6", "space_group": "P2_1/c", "property": "orbital make-up of the electronic states", "method": {"name": "r²SCAN, with Löwdin's projections of the states", "program": "our DFT code", "known_error": "In our tests on 61 crystals, our DFT code and VASP agreed within 0.05 eV on a centre and 1 point on a share nine times in ten, but another choice of orbitals often changes a share by 10 to 60% of itself, and typically moves a centre by 0.1 eV, or by 0.3 for an early metal's d and 0.7 for a metal's p."}, "notes": ["Our DFT code projects the states on free atoms' orbitals, made orthogonal by Löwdin's method, and our own script averages over energy, so counts and shares are approximate.", "A shell's centre is the mean energy of the middle 80% of its filled states, over all its element's atoms, and its marks are the means around their 10% and 90% points. Its count includes its share of the bonds, so a formally empty shell has one too.", "What a shell has below the lowest energy that is counted, as in the 2s bands of N, O and F, is left out, so its count can be short.", "Energies are from the valence-band top, and states are counted down to −12 eV, or −17 for Bi 6s. A shell may have gaps between its marks, so its centre is a mean and needn't be a level. Weight in a distant band can pull a mark far out, and the centre too.", "In reality the 5f states of Pa are much changed by spin–orbit coupling and by correlation, which are left out, so their figures are only a rough guide.", "The shares of the highest filled and the lowest empty state are means over any states that are degenerate with them. Those within 0.3 eV can differ, since a flatter band nearby can outweigh that state.", "The rest of the states lies in shells that aren't named, such as most elements' outer s, or in no orbital, as between the atoms. Most metals' empty p shells aren't projected on, so their neighbours' counts and shares take in part of that weight.", "The d shell of Pa is wide enough to take in part of the neighbours' states, so its weight in the filled states can be too high.", "These states are calculated without spin–orbit coupling, which would split Bi 6p.", "The remaining notes are on the crystal's structure and ground state.", "Few compounds of Pa have been made, so a missing competing phase is likelier than usual.", "Where empty 5f levels set the gap, that in r²SCAN can be far narrower than a hybrid functional's, and we haven't tested it against measurement.", "With spin–orbit coupling a gap in r²SCAN is usually too narrow, so it needn't be nearer the real one than the gap without."], "structure": {"cell": {"a": 5.931, "b": 5.081, "c": 12.038, "beta": 119.55}, "sites": [["Li", "2a", 0, 0, 0], ["Bi", "4e", 0.1985, 0.0023, 0.6954], ["Pa", "2d", 0.5, 0, 0.5], ["O", "4e", 0.1509, 0.7109, 0.9569], ["O", "4e", 0.2377, 0.2162, 0.3301], ["O", "4e", 0.4004, 0.2465, 0.6248]], "relaxed_in": "r²SCAN", "starting_structure": "a calculated one from the Alexandria database"}, "values": {"filled_shells": {"Bi 6s": {"electrons_per_atom": 1.7, "centre_eV": -7.82, "lower_mark_eV": -9.9, "upper_mark_eV": -0.7}, "Bi 6p": {"electrons_per_atom": 1.4, "centre_eV": -3.2, "lower_mark_eV": -4.3, "upper_mark_eV": -1.0}, "Pa 6d": {"electrons_per_atom": 1.6, "centre_eV": -3.19, "lower_mark_eV": -5.7, "upper_mark_eV": -1.4}, "Pa 5f": {"electrons_per_atom": 1.5, "centre_eV": -1.75, "lower_mark_eV": -3.5, "upper_mark_eV": -0.5}, "O 2p": {"electrons_per_atom": 4.8, "centre_eV": -2.06, "lower_mark_eV": -4.0, "upper_mark_eV": -0.6}}, "shares_within_0.3_eV_of_the_valence_band_top_percent": {"O 2p": 73, "Bi 6s": 12, "Bi 6p": 6, "Pa 5f": 4, "Pa 6d": 1, "the rest": 4}, "shares_within_0.3_eV_of_the_conduction_band_bottom_percent": {"Pa 5f": 93, "Bi 6p": 4, "O 2p": 2, "the rest": 1}, "shares_of_the_highest_filled_state_percent": {"O 2p": 74, "Bi 6s": 11, "Pa 5f": 6, "Bi 6p": 4, "the rest": 5}, "shares_of_the_lowest_empty_state_percent": {"Pa 5f": 93, "Bi 6p": 4, "O 2p": 1, "Bi 6s": 1, "the rest": 1}}, "ground_state": {"method": "r²SCAN", "program": "our DFT code", "energy_above_hull_meV_per_atom": 85, "magnetic_order": "none"}, "run_times": {"this_property": ["Our DFT code, r²SCAN single point with density of states (20 atoms, 75 k-points, 660-point k-mesh for the density of states): 59 s on 16 vCPUs (Intel Xeon)."]}}